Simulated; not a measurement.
{"formula": "C18H20N4NiO6", "space_group": "P-1", "property": "orbital make-up of the electronic states", "method": {"name": "r²SCAN+rVV10, with Löwdin's projections of the states", "program": "our DFT code", "known_error": "In our tests on 61 crystals, our DFT code and VASP agreed within 0.05 eV on a centre and 1 point on a share nine times in ten, but another choice of orbitals often changes a share by 10 to 60% of itself, and typically moves a centre by 0.1 eV, or by 0.3 for an early metal's d and 0.7 for a metal's p."}, "notes": ["Our DFT code projects the states on free atoms' orbitals, made orthogonal by Löwdin's method, and our own script averages over energy, so counts and shares are approximate.", "A shell's centre is the mean energy of the middle 80% of its filled states, over all its element's atoms, and its marks are the means around their 10% and 90% points. Its count includes its share of the bonds, so a formally empty shell has one too.", "Energies are from the valence-band top, and states are counted down to −12 eV. A shell may have gaps between its marks, so its centre is a mean and needn't be a level. Weight in a distant band can pull a mark far out, and the centre too.", "The shares of the highest filled and the lowest empty state are means over any states that are degenerate with them. Those within 0.3 eV can differ, since a flatter band nearby can outweigh that state.", "The rest of the states lies in shells that aren't named, such as most elements' outer s, or in no orbital, as between the atoms. Most metals' empty p shells aren't projected on, so their neighbours' counts and shares take in part of that weight.", "The remaining notes are on the crystal's structure and ground state.", "Without a U, the gap in r²SCAN+rVV10 of a compound with moments on an open d shell can be several times too narrow.", "r²SCAN+rVV10 can choose the wrong magnetic order, or give one to a crystal that really has none."], "caution": "Some of these results are doubtful; see the notes after them.", "values": {"filled_shells": {"N 2p": {"electrons_per_atom": 3.7, "centre_eV": -6.02, "lower_mark_eV": -11.1, "upper_mark_eV": -2.0}, "H 1s": {"electrons_per_atom": 0.6, "centre_eV": -6.73, "lower_mark_eV": -10.5, "upper_mark_eV": -3.8}, "Ni 3d": {"electrons_per_atom": 8.3, "centre_eV": -1.46, "lower_mark_eV": -4.5, "upper_mark_eV": -0.4}, "C 2p": {"electrons_per_atom": 2.7, "centre_eV": -5.47, "lower_mark_eV": -9.8, "upper_mark_eV": -1.4}, "O 2p": {"electrons_per_atom": 4.8, "centre_eV": -4.49, "lower_mark_eV": -8.5, "upper_mark_eV": -1.7}}, "shares_within_0.3_eV_of_the_valence_band_top_percent": {"Ni 3d": 44, "O 2p": 21, "N 2p": 17, "C 2p": 9, "H 1s": 1, "the rest": 8}, "shares_within_0.3_eV_of_the_conduction_band_bottom_percent": {"C 2p": 56, "Ni 3d": 28, "N 2p": 6, "O 2p": 4, "H 1s": 1, "the rest": 5}, "shares_of_the_highest_filled_state_percent": {"Ni 3d": 38, "O 2p": 28, "N 2p": 17, "C 2p": 8, "H 1s": 1, "the rest": 8}, "shares_of_the_lowest_empty_state_percent": {"Ni 3d": 78, "O 2p": 10, "C 2p": 6, "H 1s": 1, "N 2p": 1, "the rest": 4}, "other_spins_edge_below_the_valence_band_top_eV": 0.25, "other_spins_edge_above_the_conduction_band_bottom_eV": 0.05, "top_and_bottom_have_opposite_spins": true}, "structure": {"cell": {"a": 6.825, "b": 8.489, "c": 8.704, "alpha": 100.89, "beta": 112.64, "gamma": 103.88}, "sites": [["N", "2i", 0.1317, 0.9873, 0.2497], ["N", "2i", 0.2637, 0.0652, 0.5393], ["H", "2i", 0.0715, 0.6474, 0.0701], ["H", "2i", 0.1674, 0.4453, 0.2361], ["H", "2i", 0.2752, 0.9765, 0.9022], ["H", "2i", 0.1806, 0.2366, 0.3939], ["H", "2i", 0.3148, 0.8494, 1.0087], ["H", "2i", 0.3166, 0.5347, 0.558], ["H", "2i", 0.3175, 0.1371, 0.6658], ["H", "2i", 0.3006, 0.526, 0.8607], ["H", "2i", 0.3748, 0.8263, 0.7245], ["H", "2i", 0.4843, 0.5354, 0.1735], ["Ni", "1a", 0, 0, 0], ["C", "2i", 0.1362, 0.6854, 0.2113], ["C", "2i", 0.1675, 0.8495, 0.3051], ["C", "2i", 0.1893, 0.5737, 0.3052], ["C", "2i", 0.191, 0.1116, 0.393], ["C", "2i", 0.2514, 0.8978, 0.4887], ["C", "2i", 0.2735, 0.6242, 0.4882], ["C", "2i", 0.3067, 0.7871, 0.5834], ["C", "2i", 0.3778, 0.2769, 0.0151], ["C", "2i", 0.4787, 0.5363, 0.9233], ["O", "2i", 0.1944, 0.8764, 0.9249], ["O", "2i", 0.2463, 0.2339, 0.0804], ["O", "2i", 0.4009, 0.1733, 0.9019]], "relaxed_in": "r²SCAN+rVV10", "starting_structure": "a measured one from the Crystallography Open Database"}, "ground_state": {"method": "r²SCAN+rVV10", "program": "our DFT code", "energy_above_hull_meV_per_atom": 132, "magnetic_order": "ferromagnetic", "kind_of_order_is_decided_in_this_method": false}, "notes_on_the_results": {"notes": ["What a shell has below the lowest energy that is counted, as in the 2s bands of N, O and F, is left out, so its count can be short. That limit may run through a band here, so the marks and centres of N 2p and H 1s may depend on it.", "The remaining notes are on the crystal's structure and ground state.", "The magnetic order is undecided, since the lowest states are too close to rank with confidence.", "The gap depends on the order: in r²SCAN+rVV10 and on the same k-points, another state, with opposed spins and no net moment, has a gap that is 0.14 eV wider."]}, "run_times": {"this_property": ["Our DFT code, r²SCAN+rVV10 single point with density of states (49 atoms, 80 k-points, 560-point k-mesh for the density of states, spin-polarised): 6.8 min on 16 vCPUs (AMD EPYC)."]}}